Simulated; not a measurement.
{"formula": "Sr6Bi3O2", "space_group": "I4/mmm", "property": "vacancy", "of": {"defect": "Sr vacancy", "site": ["Sr", "4e", 0, 0, 0.3065], "ends_as": "Bi on Sr's site beside a vacancy of Bi", "charge": 0}, "method": {"name": "r²SCAN+rVV10 supercell, relaxed in a fixed cell", "program": "dft", "known_error": "In 25 pure metals the vacancy's energy was 0.3 eV from the measured one on average and up to 1.1 eV off; no alloy or metallic compound was checked, and of magnetic compounds only two oxides, whose O vacancies were 0.3 and 0.9 eV too high."}, "notes": ["It is in a supercell of 55 atoms that repeats every 11.2 Å.", "Its cell was run without spin, so no moment was looked for.", "In the compound the chemical potential of Sr is at most its element's, and wherever it is lower, the vacancy costs less by as much.", "An element's sites are numbered in the order in which the structure lists them.", "The values leave out spin–orbit coupling."], "structure": {"cell": {"a": 5.002, "c": 26.972}, "sites": [["Sr", "4e", 0, 0, 0.3065], ["Sr", "8g", 0, 0.5, 0.0858], ["Bi", "2a", 0, 0, 0], ["Bi", "4e", 0, 0, 0.1779], ["O", "4e", 0, 0, 0.3964]], "relaxed_in": "r²SCAN+rVV10", "starting_structure": "a calculated one from the Alexandria database"}, "values": {"formation_energy_with_its_atom_put_in_its_element_eV": 3.45, "the_same_with_no_atom_moved_eV": 5.69, "element_as": "fcc Sr (space group Fm-3m, ferromagnetic in r²SCAN+rVV10, unlike the real metal; the moments lower that metal by about 8 meV per Sr atom)", "change_of_net_moment_muB": null}, "ground_state": {"method": "r²SCAN+rVV10", "program": "dft", "energy_above_hull_meV_per_atom": 71, "magnetic_order": "none"}, "notes_on_the_results": {"notes": ["Of the sites that DFT relaxed, the cheapest is Sr1.", "Relaxing moves the nearest atom, O, by 0.05 Å outwards. One Bi atom moves into the empty site and leaves its own, so the defect is an antisite beside a vacancy of Bi. The distances that shorten by 0.4 Å or more, to under 3.6 Å, are 1 Bi–O from 5.89 to 2.16 Å and 4 Bi–Bi from 5.26 to 3.42 Å.", "A learned potential (PET-OMat) gave DFT its first guesses, and looked for other minima only at other sites. The potential also relaxed nearby atoms of other elements into the empty site. Only its lowest result was a further starting structure for DFT, with one Bi moved in from 3.5 Å away. That led to the lowest form. No run began with a new bond between the anions around the site that the Bi left, which might lower the form with the moved Bi. A form with the site still empty could persist behind a barrier, which wasn't calculated. Such a starting structure might lower another site too. Such a search can miss a still lower form. Also relaxed: Sr2, 0.70 eV higher (its largest move is O's 0.38 Å); Sr1 from its first guess, 1.83 eV higher (its largest move is O's 0.39 Å). Part of that comparison is only on the relaxation's coarser k-points.", "The remaining notes are on the crystal's structure and ground state.", "Spin–orbit coupling takes the ground state's density of states at the Fermi level from 0.47 to 0.33 per eV per atom."]}, "run_times": {"this_property": ["The learned potential PET-OMat, relaxations of a supercell with a vacancy (54 atoms, 2 defect positions): 27 s on 16 vCPUs (AMD EPYC).", "r²SCAN+rVV10 relaxation in a fixed cell, 3 runs (54 atoms, 12 k-points): from 62 s (4 steps) to 76 s (5 steps) on 16 vCPUs (AMD EPYC), summing to 3.5 min.", "r²SCAN+rVV10 relaxation in a fixed cell (54 atoms, 12 k-points, 4 steps): 5 s on one H100 GPU.", "r²SCAN+rVV10 single point, 2 runs (11 atoms): 20 s (60 k-points) and 4.3 min (480 k-points) on 4 vCPUs (Intel Xeon 6975P-C).", "r²SCAN+rVV10 single point, 2 runs (54 atoms, 12 k-points): 4 s each on one H100 GPU.", "r²SCAN+rVV10 relaxation in a fixed cell, 2 runs (12 k-points, 5 steps): 78 s (54 atoms) and 3.0 min (55 atoms) on 16 vCPUs (Intel Xeon).", "r²SCAN+rVV10 single point, 2 runs (54 atoms, 96 k-points): 6.9 to 11 min each on 16 vCPUs (Intel Xeon).", "Together these used 7.3 vCPU-hours and 13 s of an H100.", "Its runs, timed or not, include those on the perfect crystal, but not any shared ones behind its element's energy.", "Besides those, the learned potential PET-OMat, relaxations with an atom of another element moved into the empty site: 5 min on 16 vCPUs (AMD EPYC), for 64 vacancies at once."]}}